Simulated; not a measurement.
{"property": "core-level binding energies and their shifts (XPS)", "surface": "bare NiSi(010), in the setting Pnma, whose b is the shortest axis", "species": "InMe3 (trimethylindium), adsorbed whole. Its In is bonded to 2 Ni of the surface; 1 of its C is bonded to 1 Ni of the surface.", "structure_from": "r²SCAN+rVV10 in our DFT code relaxed it, after a search with a learned potential. It's the lowest structure found in which the adsorbate stays whole, but the search also met a lower product of a reaction. In that functional it lies at -1.58 eV from the clean slab and the free adsorbate.", "series": ["Core levels after adsorption of the compounds MMe3 on bare NiSi(010), in the setting Pnma, whose b is the shortest axis, changing the central atom M", "Core levels after adsorption of InMe3 on bare silicides and aluminides, changing the compound"], "slab": "The slab was cut from the bulk crystal, with 5 atomic layers. The lowest 2 are held at the bulk's places. Here its cell has 40 Ni, 40 Si, In, 3 C and 9 H in all, on 1.13 nm², which makes 0.89 of the added species per nm². This five-layer slab takes a (1×2) distortion of up to 0.5 Å, which is calculated and not a measured one, and an adsorbate can change it. The clean face is metastable, as a rearranged form of a slab of 80 atoms lies about 0.1 eV lower in r²SCAN+rVV10.", "definition": "A binding energy is the energy that takes one electron out of that atom's core shell, with the other electrons relaxed and the nuclei held, as in the main line of an X-ray photoelectron spectrum (XPS). It counts from the Fermi level. For a shift from a gas, the clean face's work function is added. A shift is this line less the other, so that a positive one is a higher binding energy. Its initial-state part is the change in the depth of the shell's Kohn–Sham level without a hole, and its final-state part is the rest, which is negative where the hole is better screened. Satellites, multiplets and vibrations are left out.", "method": "Plane-wave PAW DFT in VASP 6.6.1, in r²SCAN, RPBE and PBEsol, all on that one structure, with a cutoff of 450 eV, real-space projectors, Gaussian smearing of 0.15 eV, a shifted 3×3 mesh, and the Coulomb kernel cut off across the vacuum. The PAW files are Ni, Si_GW, In_d, C and H. Each energy is the difference of two self-consistent total energies, with and without the hole (ΔSCF). The hole is spherical and has no spin, and the rest of the core is frozen. The runs have no spin. The electron goes to the Fermi level. Our own classical correction, for a charge and its mirror image with the calculated dipole, takes out the repulsion of the hole's periodic images. Charges are Bader's, from critic2, and count the hole's own. They're only a rough guide to a shift, since a hole makes its atom's basin swell, and the border between two atoms of one element moves easily. So a species' gain of Bader electrons overstates what the hole draws from the slab, most of all where its atom is bonded to the surface. A bond here is a distance within about 0.4 Å of the sum of two covalent radii.", "scale": "The calculation gives only differences, so each functional is made to match one measured line of each element, which no shift depends on: In 3d5/2 at 443.9 eV from the Fermi level in indium (as given by the X-Ray Data Booklet); C 1s at 290.84 eV in CH4 gas (as given by Wang and Chong, 2025); Ni 2p3/2 at 852.8 eV from the Fermi level in NiAl (as given by Hsu et al., 1988); Si 2p3/2 at 107.1 eV in SiH4 gas (our estimate from the 107.3 eV that Ozaki et al., 2016 give for Si 2p, which we take for the doublet's centre).", "known_errors": "Our lab check was on faces of metals, clean and with atoms or small molecules. r²SCAN missed 19 measured shifts of the substrate's own top atoms by 0.07 eV on average, or 20% of their mean size (RPBE by 0.06 eV and PBEsol by 0.06 eV), and by 0.1 at most, and had the right sign in 15 of the 15 of 0.2 eV or more. It missed 34 binding energies by 0.20 eV on average, or 0.05% (RPBE by 0.26 eV and PBEsol by 0.27 eV), and by 0.7 at most. In a change of those from one species or surface to another it missed by 0.29 eV, or 23% of the changes' mean size. That met our own marks. It had no case like this one, with such a species on this sort of substrate, so these values' errors may be larger. The scale of In and Ni is set in a metallic crystal, and carries over to other materials less well. On such scales r²SCAN's binding energies of gases were off from measurements by -0.1 to +0.1 eV for Sn, -1.2 to -0.3 eV for Ti, -1.1 to -0.3 eV for Cr, +0.3 to +0.4 eV for Fe and +0.2 to +0.9 eV for Co (at most 0.3%), and no other element was tested. A distance between such a line and another element's has that error too, and shifts between like compounds should be surer. On the molecules by which we chose the PAW files, r²SCAN's shifts differed on average from those of all-electron PySCF, whose whole core relaxes, by 0.04 eV for In (2%; 3 molecules; 0.08 eV in the final-state part alone), 0.05 eV for C (1%; 10 molecules; 0.03 eV in the final-state part alone), 0.08 eV for Ni (8%; 3 molecules; 0.23 eV in the final-state part alone) and 0.18 eV for Si (7%; 6 molecules; 0.11 eV in the final-state part alone). In tests on Al, Cu or Ru, a line moved by 0.02 eV on average and 0.07 at most with the holes twice as far apart, at the same coverage (6 holes, in PBEsol); by 0.01 eV on average and 0.02 at most with a finer k-mesh (6 holes, in PBEsol); by 0.04 eV on average and 0.14 at most with a cutoff of 600 eV and exact projectors (6 holes, in r²SCAN). At the top of a tall species the holes' distance moved one by 0.11 eV. No thicker slab of a metal was tested. No shift of a surface species from a free molecule was checked against measurements, and such a one also has the error of the face's vacuum level. The lines are for this coverage, and include the field of the species in the other cells. In three PBEsol tests outside metals, a quarter of the coverage moved a line by 0.14 to 0.37 eV, or 14 to 27% of the species' change to the vacuum level. A line also depends on its structure: bonds 0.02 Å shorter moved one molecule's Hf 4f by 0.22 eV.", "doubts_on_the_structure": ["It counts as whole, but has 1 In–C bond stretched by over 18%, and so has gone part of the way to a reaction."], "substrate": {"about": "Its own lines are of a hole in a supercell of 96 atoms of the bulk crystal, at the slab's calculated lattice. The scales' crystals have lattices of their own, so even a pure metal's line can differ a little from the one that sets its scale.", "binding_energy_eV": {"Ni 2p3/2": {"r²SCAN": 853.74, "RPBE": 853.68, "PBEsol": 853.66}, "Si 2p3/2": {"r²SCAN": 99.57, "RPBE": 99.68, "PBEsol": 99.77}}, "clean_face's_work_function_eV": {"r²SCAN": 4.72, "RPBE": 4.54, "PBEsol": 4.73}, "work_function_with_the_species_in_r²SCAN_eV": 4.49}, "lines": [{"line": "In 3d5/2", "atom": "In1", "which_is": "In in InMe3, bonded to 2 C, and to 2 Ni of the surface", "atoms_like_it_with_itself": 1, "bond_lengths_ang": {"C": [2.16, 2.19], "surface Ni": [2.67, 2.72]}, "height_over_the_clean_face's_outermost_heavy_atom_ang": 2.3, "binding_energy_eV": {"r²SCAN": 443.8, "RPBE": 443.82, "PBEsol": 443.82}, "shifts": [{"from": "free InMe3's In bonded to 3 C", "eV": {"r²SCAN": -1.97, "RPBE": -2.04, "PBEsol": -1.96}, "initial-state_part_in_r²SCAN_eV": 0.64, "final-state_part_in_r²SCAN_eV": -2.61}], "in_r²SCAN": {"bader_charge_without_and_with_the_hole_e": [1.06, 1.22], "species'_gain_of_bader_electrons_with_the_hole": 0.74, "correction_for_the_hole's_images_already_included_eV": -0.03}}, {"line": "C 1s", "atom": "C2", "which_is": "C in InMe3, bonded to 3 H, and to Ni of the surface", "atoms_like_it_with_itself": 1, "bond_lengths_ang": {"H": [1.09, 1.1, 1.1], "surface Ni": [2.04]}, "height_over_the_clean_face's_outermost_heavy_atom_ang": 2.2, "binding_energy_eV": {"r²SCAN": 283.05, "RPBE": 283.13, "PBEsol": 283.19}, "shifts": [{"from": "free InMe3's C bonded to 3 H and In", "eV": {"r²SCAN": -1.58, "RPBE": -1.66, "PBEsol": -1.55}, "initial-state_part_in_r²SCAN_eV": 0.92, "final-state_part_in_r²SCAN_eV": -2.5}], "in_r²SCAN": {"bader_charge_without_and_with_the_hole_e": [-0.35, -1.16], "species'_gain_of_bader_electrons_with_the_hole": 0.61, "correction_for_the_hole's_images_already_included_eV": -0.03}}, {"line": "C 1s", "atom": "C3", "which_is": "C in InMe3, bonded to 3 H and In", "atoms_like_it_with_itself": 2, "bond_lengths_ang": {"H": [1.09, 1.09, 1.09], "In": [2.16]}, "height_over_the_clean_face's_outermost_heavy_atom_ang": 3.5, "binding_energy_eV": {"r²SCAN": 283.27, "RPBE": 283.36, "PBEsol": 283.39}, "shifts": [{"from": "free InMe3's C bonded to 3 H and In", "eV": {"r²SCAN": -1.36, "RPBE": -1.43, "PBEsol": -1.35}, "initial-state_part_in_r²SCAN_eV": 0.59, "final-state_part_in_r²SCAN_eV": -1.95}], "in_r²SCAN": {"bader_charge_without_and_with_the_hole_e": [-0.41, -1.19], "species'_gain_of_bader_electrons_with_the_hole": 0.51, "correction_for_the_hole's_images_already_included_eV": -0.13}}, {"line": "Ni 2p3/2", "atom": "Ni4", "which_is": "surface Ni bonded to 4 Si, and to C and In of the species", "atoms_like_it_with_itself": 1, "bond_lengths_ang": {"Si": [2.24, 2.33, 2.35, 2.4], "species C": [2.04], "species In": [2.72]}, "height_over_the_clean_face's_outermost_heavy_atom_ang": 0.4, "binding_energy_eV": {"r²SCAN": 853.19, "RPBE": 853.14, "PBEsol": 853.14}, "shifts": [{"from": "the substrate's own line", "eV": {"r²SCAN": -0.55, "RPBE": -0.53, "PBEsol": -0.53}, "initial-state_part_in_r²SCAN_eV": -0.5, "final-state_part_in_r²SCAN_eV": -0.05}], "in_r²SCAN": {"bader_charge_without_and_with_the_hole_e": [-0.29, 0.02], "correction_for_the_hole's_images_already_included_eV": 0.0}}, {"line": "Ni 2p3/2", "atom": "Ni5", "which_is": "surface Ni bonded to 5 Si, and to In of the species", "atoms_like_it_with_itself": 1, "bond_lengths_ang": {"Si": [2.27, 2.32, 2.34, 2.35, 2.61], "species In": [2.67]}, "height_over_the_clean_face's_outermost_heavy_atom_ang": -0.1, "binding_energy_eV": {"r²SCAN": 853.17, "RPBE": 853.13, "PBEsol": 853.13}, "shifts": [{"from": "the substrate's own line", "eV": {"r²SCAN": -0.57, "RPBE": -0.55, "PBEsol": -0.54}, "initial-state_part_in_r²SCAN_eV": -0.58, "final-state_part_in_r²SCAN_eV": 0.01}], "in_r²SCAN": {"bader_charge_without_and_with_the_hole_e": [-0.44, -0.07], "correction_for_the_hole's_images_already_included_eV": 0.0}}], "agreement_of_the_functionals": {"shifts_whose_sign_they_agree_on": 5, "shifts_whose_sign_they_disagree_on": 0, "their_mean_span": "0.06 eV, or 5% of the shifts' mean size"}, "clean_face's_top_atoms'_binding_energies_in_r²SCAN_eV": ["Ni bonded to 4 Si, 0.0 Å deep: 852.90", "Ni bonded to 5 Si, 0.1 Å deep: 852.82", "Ni bonded to 6 Si, 1.4 Å deep: 853.49", "Ni bonded to 6 Si, 2.0 Å deep: 853.55"], "structure": {"about": "In Å, with z along the outward normal. The atoms with lines are numbered, and the rest of the species and the slab's nearest atoms follow.", "cell_ang": [[10.179, 0.0, 0.0], [0.0, 11.095, 0.0], [0.0, 0.0, 22.0]], "atoms": ["In1 0.00 0.00 0.00", "C2 -2.56 -0.63 -0.17", "C3 -0.11 1.80 1.19", "Ni4 -1.86 0.02 -1.98", "Ni5 0.74 0.65 -2.48", "H -0.22 1.54 2.25", "H -0.98 2.38 0.87", "H 0.79 2.39 1.05", "C 0.80 -1.94 0.62", "H 0.82 -1.98 1.71", "H 1.81 -2.07 0.23", "H 0.18 -2.77 0.26", "H -3.31 0.09 0.17", "H -2.00 -0.92 0.74", "H -3.05 -1.56 -0.47", "Si -0.28 -1.46 -2.54", "Si -0.97 0.84 -3.96", "Si 2.52 2.12 -2.36", "Si 1.77 -1.01 -3.78", "Si -2.62 2.20 -2.39", "Si -3.23 -0.94 -3.71", "Ni 0.79 2.29 -4.35", "Ni 3.22 -0.10 -2.33", "Si 0.00 3.15 -2.38", "Ni -4.37 0.64 -2.45", "Si 4.92 -1.53 -2.41", "Ni 0.69 0.07 -5.56", "Ni -1.77 -2.70 -3.77", "Si -2.71 -4.32 -2.31", "Si 2.37 -4.30 -2.35"]}, "run_times": ["the ground state of a slab in VASP, in PBEsol and then RPBE and then r²SCAN (93 atoms): 1,640 s on 16 vCPUs (Intel Xeon).", "a core hole of a slab in VASP, in PBEsol and then RPBE and then r²SCAN, 5 runs (93 atoms): 1,437 to 1,835 s each on 16 vCPUs (AMD EPYC, Intel Xeon)."]}